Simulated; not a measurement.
{"formula": "SrCuAs", "space_group": "P6_3/mmc", "property": "relaxed structure and formation energy", "method": {"name": "r²SCAN", "program": "dft", "known_error": "On compounds other than oxides and halides in our tests, it missed measured formation enthalpies by 0.06 eV per atom and volumes by 1.6% on average. Its competing phases and elements may have used any of our builds. Put on one zero, their energies agreed within 0.13 meV per atom in nine of ten, but about one magnetic run in fifty ended in another state."}, "notes": ["A learned potential took the relaxation's first steps, and DFT finished it. No distortion of lower symmetry was looked for, except any that an order of spins or orbitals brings, so the crystal may be unstable against one.", "The hull is built from a list of measured and predicted phases of these elements, in the same method. Most of those were relaxed by a learned potential and then loosely by DFT, which in a few left the potential's cell as it was.", "In our tests the cohesive energies of 22 transition metals missed by 0.4 eV per atom on average, and a compound carries its elements' errors in proportion.", "The formation energy is relative to fcc Sr (ferromagnetic in r²SCAN, unlike the real metal; the moments lower that metal by about 8 meV per Sr atom), fcc Cu and black As (not its usual form)."], "caution": "Some of these results are doubtful; see the notes after them.", "structure": {"cell": {"a": 4.248, "c": 8.566}, "sites": [["Sr", "2a", 0, 0, 0], ["Cu", "2c", "1/3", "2/3", 0.25], ["As", "2d", "1/3", "2/3", 0.75]], "relaxed_in": "r²SCAN", "before_relaxation": {"source": "a calculated one from the Materials Project", "space_group": "P6_3/mmc", "cell": {"a": 4.253, "c": 8.573}, "sites": [["Sr", "2a", 0, 0, 0], ["Cu", "2c", "1/3", "2/3", 0.25], ["As", "2d", "1/3", "2/3", 0.75]]}}, "values": {"formation_energy_eV_per_atom": -0.944, "energy_above_hull_meV_per_atom": 0, "cohesive_energy_eV_per_atom": 3.8, "band_gap_eV": 0.11, "gap_is_direct": false, "least_direct_gap_eV": 0.6, "density_g_per_cm3": 5.61, "volume_Å3_per_atom": 22.31, "magnetic_order": "none", "dimensions_of_bonding": 3, "is_polar": false, "nearest_neighbours_Å": {"Cu–As": 2.45, "Sr–Cu": 3.26}, "neighbours": {"Sr": "6 Cu at 3.26 Å and 6 As at 3.26 Å [SrAs₆ octahedron, angles 81 to 99°]", "Cu": "3 As at 2.45 Å and 6 Sr at 3.26 Å [CuAs₃ trigonal plane]", "As": "3 Cu at 2.45 Å and 6 Sr at 3.26 Å"}, "lowest_mixture_of_other_formulas": [{"formula": "SrAs", "space_group": "P-62m", "share_of_atoms": 0.667, "formation_energy_eV_per_atom": -1.291, "structure_is_from": "the Materials Project"}, {"formula": "Cu", "share_of_atoms": 0.333}], "energy_above_that_mixture_meV_per_atom": -83}, "notes_on_the_results": {"notes": ["With a gap as narrow as this crystal's, r²SCAN can put the wrong valley lowest, as it does in Ge.", "Through its 6 As, Sr shares faces with 2 Sr, edges with 6 Sr and 6 Cu, and corners with 12 Sr (Sr–As–Sr 136°) and 6 Cu. Through its 3 As, Cu shares edges with 6 Sr, and corners with 6 Sr and 6 Cu (Cu–As–Cu 120°).", "Learned potentials relaxed some other structures of this formula and put them higher, and DFT didn't calculate them. The nearest are in space groups P4/nmm and Pnma, and are estimated to lie about 140 and 145 meV per atom higher.", "The relaxed crystal is itself among the listed phases, one from the Materials Project, and the Materials Project or the COD lists a sample in its space group.", "No moments survive from a start with parallel spins.", "The band gap is indirect, from Γ to M. The least direct gap lies at Γ.", "In r²SCAN, a gap as narrow as this crystal's is often half the real one, or less."]}, "run_times": {"relaxation_and_ground_state": ["r²SCAN single point, 5 runs (6 atoms): from 5 s (108 k-points, light settings) to 9 s (600 k-points) on 4 vCPUs (AMD EPYC), summing to 32 s.", "r²SCAN relaxation (6 atoms, 196 k-points, 4 steps): 7 s on 4 vCPUs (AMD EPYC).", "r²SCAN single point with band energies, 2 runs (6 atoms, 256 k-points): 6 s (bands at 18 k-points) and 11 s (bands at 109 k-points) on 4 vCPUs (AMD EPYC).", "Together these used 3.7 vCPU-minutes."]}}